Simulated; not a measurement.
{"formula": "CdZnS2", "space_group": "Pmn2_1", "property": "spin–orbit splittings at the band edges", "method": {"name": "r²SCAN with spin–orbit coupling", "program": "dft", "known_error": "In our tests on 11 semiconductors with no atom heavier than tellurium, r²SCAN's split-off energies were typically 5% under the measured ones (in Carrier and Wei, arXiv:cond-mat/0403409), while its gaps are usually too narrow, and its spin splittings have had only one test against measurement (Sakano et al., arXiv:1205.3005)."}, "notes": ["The bands, and so the gap, were made self-consistent with spin–orbit coupling, with no atom moved.", "The remaining notes are on the crystal's structure and ground state.", "The gap in r²SCAN is typically 20 to 30% too narrow, by our tests."], "values": {"r²SCAN_gap_without_the_coupling_eV": 1.98, "r²SCAN_gap_with_the_coupling_eV": 1.98, "valence_top_at": "Γ", "conduction_bottom_at": "Γ", "valence_spin_splitting_meV": 0, "valence_spin_splitting_coefficient_α_eV_Å": "under 0.05", "conduction_spin_splitting_meV": 0, "conduction_spin_splitting_coefficient_α_eV_Å": "under 0.05"}, "structure": {"cell": {"a": 3.956, "b": 6.984, "c": 6.455}, "sites": [["Cd", "2a", 0, 0.0945, 0], ["Zn", "2a", 0, 0.4223, 0.4976], ["S", "2a", 0, 0.1053, 0.608], ["S", "2a", 0, 0.4367, 0.1322]], "relaxed_in": "r²SCAN", "starting_structure": "a calculated one from the Alexandria database"}, "ground_state": {"method": "r²SCAN", "program": "dft", "energy_above_hull_meV_per_atom": 21, "magnetic_order": "none"}, "notes_on_the_results": {"notes": ["Without the coupling, the valence edge at Γ has three levels within 165 meV. With it, the second pair of levels there lies 135 meV lower than the first, and the third 180 meV lower. The closest fit to one threefold level has a split-off energy of 52 meV. That doesn't count as a value, since unrelated levels can fit an energy so far under their spread by chance.", "Without the coupling, the conduction edge isn't a threefold level that lies clear of the other bands, so it gets no split-off energy.", "Spins at the valence edge: the band's two branches lie within 1 meV of each other. Near Γ they have no splitting that is linear in k, or one with a coefficient under 0.05 eV Å. The fit gives about 0.029, which is too small to be resolved here.", "Spins at the conduction edge: the band's two branches lie within 1 meV of each other. Near Γ they have no splitting that is linear in k, or one with a coefficient under 0.05 eV Å. The fit gives about 0.006, which is too small to be resolved here.", "The remaining notes are on the crystal's structure and ground state.", "Another structure of this formula, one built by analogy in space group I-42d, lies 13 meV per atom below the crystal."]}, "run_times": {"this_property": ["r²SCAN+SOC single point with band energies (8 atoms, 54 k-points, with a search for the band edges over many further k-points): 26 s on 16 vCPUs (AMD EPYC)."]}}